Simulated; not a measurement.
{"formula": "Ba2SeF2", "space_group": "Fddd", "property": "refractive index and optical absorption", "method": {"name": "r²SCAN+rVV10 by independent particles, moved to HSE06's gap, without excitons, local fields, phonons or spin–orbit coupling", "program": "dft", "known_error": "In our tests on 54 crystals with direct gaps over 1.2 eV, it missed the refractive index measured below the gap by 3% on average, while Abbe numbers were about a quarter too high, and absorption near the edge was often only half the measured."}, "notes": ["The onsets share the error of HSE06's gap. In our tests on 150 semiconductors to which it gave 1 to 4 eV, HSE06 missed the measured gap by 0.3 eV on average, and was up to about 1 eV too narrow in ionic ones.", "The remaining notes are on the crystal's structure and ground state.", "The gap in r²SCAN+rVV10 is typically 20 to 30% too narrow, by our tests."], "structure": {"origin_choice": 2, "cell": {"a": 8.483, "b": 11.006, "c": 11.098}, "sites": [["Ba", "16g", 0.125, 0.125, 0.4138], ["Se", "8a", 0.125, 0.125, 0.125], ["F", "16f", 0.125, 0.5006, 0.125]], "relaxed_in": "r²SCAN+rVV10", "starting_structure": "a calculated one from the Alexandria database"}, "values": {"refractive_index_at_long_wavelengths": 1.92, "electronic_permittivity": 3.69, "refractive_index_at_589_nm": 1.99, "refractive_index_at_589_nm_by_polarisation": {"along a": 1.99, "along b": 2.0, "along c": 1.97}, "birefringence_at_long_wavelengths": 0.02, "birefringence_at_589_nm": 0.03, "abbe_number": 19, "onset_of_direct_absorption_at_1_per_μm_eV": 4.17, "onset_above_band_gap_eV": 0.53, "onset_of_direct_absorption_at_10_per_μm_eV": 4.44, "direct_absorption_at_589_nm_per_μm": 0, "efficiency_of_an_ideal_solar_cell_0.5_μm_thick_by_direct_absorption_percent": 0.0}, "ground_state": {"method": "r²SCAN+rVV10", "program": "dft", "energy_above_hull_meV_per_atom": 78, "magnetic_order": "none"}, "notes_on_the_results": {"notes": ["Every transition is moved up by 0.63 eV, which makes the least direct gap 3.74 eV, as in HSE06. The band gap in HSE06 is 3.64 eV, and without phonons nothing is absorbed between the two.", "The transition across r²SCAN+rVV10's least direct gap, at Γ, is forbidden or nearly so: its Kane energy 2|p|²/m is under 0.01 eV. The first transition at that point whose mean Kane energy is 1 eV or more lies 0.46 eV higher.", "Direct absorption that is under 1 per μm, but can still matter in a thick piece, begins at the least direct gap of 3.74 eV.", "Some polarisation reaches 1 per μm at 4.07 eV, and at 4.25 eV all of them do, a spread of 0.19 eV. By axis, it is first reached at 4.15 eV along a, 4.07 eV along b and 4.25 eV along c.", "Up to 11 eV, the mean ε₂, smoothed by 0.1 eV, has peaks of 5.7 at 5.5 eV and 4.0 at 7.6 eV."]}, "run_times": {"this_property": ["HSE06 single point with band energies (10 atoms, 3×3×3 k-mesh, bands at 5 k-points): 16 s on 16 vCPUs (AMD EPYC).", "r²SCAN+rVV10 single point with independent-particle optics (10 atoms, 4×4×4 k-mesh, 118 bands, k·p interpolation between the k-points): 44 s on 4 vCPUs (AMD EPYC).", "r²SCAN+rVV10 single point with independent-particle optics (10 atoms, 4×4×4 k-mesh, 1 k-point for the optics, 41 empty bands): 21 s on 4 vCPUs (AMD EPYC).", "Together these used 8.6 vCPU-minutes."]}}